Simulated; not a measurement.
{"formula": "YIrZn", "space_group": "Pnma", "property": "electric field gradients and quadrupole couplings", "method": {"name": "r²SCAN", "program": "dft", "known_error": "These runs use's own PAW data, which differ from the ground state's."}, "notes": ["The gradients are for atoms at rest. Vzz is the tensor's principal value of largest size. A coupling is the size of eQVzz/h, for the isotope's tabulated quadrupole moment Q (Stone, IAEA, INDC(NDS)-0833, 2021).", "Spin–orbit coupling is left out, which can move the gradients at and beside Ir. In our tests it moved some heavy elements' by next to nothing, and Bi's in Bi₂Se₃ by over half."], "caution": "Some of these results are doubtful; see the notes after them.", "structure": {"cell": {"a": 6.904, "b": 4.115, "c": 7.949}, "sites": [["Y", "4c", 0.0285, 0.25, 0.1853], ["Ir", "4c", 0.2648, 0.25, 0.8827], ["Zn", "4c", 0.1465, 0.25, 0.5679]], "relaxed_in": "r²SCAN", "starting_structure": "a guess, made by putting other elements into another crystal's structure, and relaxing or resizing it with learned potentials"}, "values": {"sites": {"Y": {"Vzz_1e21_V_per_m2": 3.56, "asymmetry": 0.31}, "Ir": {"Vzz_1e21_V_per_m2": 15.4, "asymmetry": 0.87, "Vzz_axis": "at 89° to its shortest bond (to Zn)", "isotope": "191Ir", "quadrupole_coupling_size_MHz": 304, "highest_NQR_line_MHz": 170}, "Zn": {"Vzz_1e21_V_per_m2": -3.01, "asymmetry": 0.64, "isotope": "67Zn", "quadrupole_coupling_size_MHz": 8.87, "highest_NQR_line_MHz": 2.49}}}, "ground_state": {"method": "r²SCAN", "program": "dft", "energy_above_hull_meV_per_atom": 0, "magnetic_order": "none"}, "notes_on_the_results": {"notes": ["By Löwdin's projections in the DFT code, Ir's d orbitals hold 8.43 electrons, and dxy + dx²−y² − (dxz + dyz)/2 − dz² is +0.01, with z along the axis of Vzz. These counts move charge from anions to cations, so they compare only between sites with like neighbours, and to about 0.03 electron. A positive imbalance makes Vzz more positive, but uneven p orbitals, which aren't counted, often outweigh it.", "The gradient at Ir is less sure than the known error says.", "At Y and Zn, a coarser mesh of k-points may change the gradient by up to a quarter, or by 0.04 × 10²¹ V/m² where it is small.", "Where the asymmetry is near 1, Vzz's sign and axis say little."]}, "run_times": {"this_property": ["r²SCAN single point with electric field gradients (12 atoms, 840 k-points): 3.0 min on 4 vCPUs (Intel Xeon).", "r²SCAN single point with electric field gradients on a coarser k-mesh as a check (12 atoms, 400 k-points): 24 s on 4 vCPUs (Intel Xeon).", "r²SCAN single point (12 atoms, 400 k-points): 15 s on 16 vCPUs (AMD EPYC).", "Together these used 18 vCPU-minutes."]}}